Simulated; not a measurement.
{"formula": "Al4Sb3As", "space_group": "P-43m", "property": "a dopant's or impurity's charge states, levels and formation energy", "of": {"defect": "Pd on Al's site"}, "series": ["Guests on Al's site in Al4Sb3As (P-43m)", "Pd on Al's site in different crystals"], "results": {"r²SCAN+rVV10": {"method": {"name": "r²SCAN+rVV10 supercell at one k-point, searched from several starting structures in PBEsol, corrected for its size, and set against HSE06's band edges, with the energies of the states that are stable or nearly so from a larger supercell of 96 atoms at four k-points", "program": "VASP 6.6.1 for the supercells and the alignment of the band edges, and our DFT code for the host's permittivities, gap in HSE06 and competing phases, with our own scripts for the search, the relaxations and the size correction", "known_error": "As it's run here, against 33 measured levels of 4d and 5d metals on a site (21 in Si or Ge), this method was 0.18 eV off on average, or 14% of the gap (35% at worst), and mostly too high, where guessing mid-gap is 26% off. Any that it didn't find in the gap (5) count as at its edge. That passed our mark. The tests of the method as it's run here weren't blind: the calculation, and our rules for which values count, were refined after results on those cases had been seen, though nothing was fitted to them. Formation energies were checked only for 8 interstitial 3d metals in Si, and were 0.43 eV (16%) from measured ones on average, and mostly too low.", "formation_energies": "They are VASP's, all raised by 0.06 eV, which is our DFT code's difference from it on single points at a charge of 0, each with its own elements. That is because VASP's PAW files here are lighter."}, "values": {"host_band_gap_in_HSE06_eV": 1.42, "stable_charges": [1, 0, -1, -2], "transition_levels": [{"charges": "+1/0", "above_valence_band_eV": 0.34, "below_conduction_band_eV": 1.08}, {"charges": "0/-1", "above_valence_band_eV": 0.73, "below_conduction_band_eV": 0.69}, {"charges": "-1/-2", "above_valence_band_eV": 1.4, "below_conduction_band_eV": 0.03}], "formation_energy_with_fermi_level_at_valence_band_top_eV": {"+2": 2.8, "+1": 2.28, "0": 2.62, "-1": 3.35, "-2": 4.75, "-3": 6.55}, "formation_energy_with_fermi_level_in_mid_gap_eV": 2.62, "growth_for_these_energies": {"favours_the_defect": "most", "chemical_potentials_from_elements_at_0_K_eV": {"Pd": -1.36, "Al": -0.48}, "in_equilibrium_with": ["the phases into which the crystal would decompose, in its place", "elemental Sb", "solid AlSb from the Materials Project", "solid PdAl from the Materials Project"]}, "unpaired_electrons": {"+1": 0, "0": 1, "-1": null, "-2": 1}, "capture_of_a_carrier": {"check_of_the_relaxation_energy": {"method": "r²SCAN+rVV10 in VASP, on its own structures, corrected for each cell's size", "in_the_first_supercell_at_one_k_point_eV": 0.13, "in_96_atoms_with_four_k_points_eV": 0.07, "note": "If the defect's level is nearly degenerate, those four can hide a real Jahn–Teller distortion, and that cell's value may itself be too low."}, "doubt": "In r²SCAN+rVV10 a larger supercell with four k-points makes the relaxation energy 46% lower. If the defect's level is nearly degenerate, those four can hide a real Jahn–Teller distortion, and that cell's value may itself be too low. Neither cell's value is known to be right. This capture's own is the first cell's, so it and the distance, Huang–Rhys factor, barrier and emission that go with it can't be trusted. The zero-phonon line doesn't depend on it.", "charge_before": -1, "captures": "hole", "zero_phonon_line_eV": 0.74, "relaxation_energy_eV": 0.13, "mean_phonon_energy_meV": 23, "huang_rhys_factor": null, "classical_barrier_to_nonradiative_capture_eV": null, "emission_peak_if_radiative_eV": null, "emission_width_at_300_K_eV": null}}, "bader_charges": {"method": "Bader's partition of r²SCAN+rVV10's density in our DFT code, on VASP's structures and spins, in units of e. They are usually much smaller than formal charges.", "by_the_cell's_charge": {"+1": {"guest": -0.3, "atom_that_it_replaces": 1.91, "nearest_neighbours": [{"element": "Sb", "count": 3, "mean_charge": -1.11, "in_the_perfect_crystal": -1.87}, {"element": "As", "count": 1, "mean_charge": -1.59, "in_the_perfect_crystal": -2.03}]}, "0": {"guest": -0.3, "atom_that_it_replaces": 1.91, "nearest_neighbours": [{"element": "Sb", "count": 3, "mean_charge": -1.23, "in_the_perfect_crystal": -1.87}, {"element": "As", "count": 1, "mean_charge": -1.67, "in_the_perfect_crystal": -2.03}]}, "−1": {"guest": -0.31, "atom_that_it_replaces": 1.91, "nearest_neighbours": [{"element": "Sb", "count": 3, "mean_charge": -1.36, "in_the_perfect_crystal": -1.87}, {"element": "As", "count": 1, "mean_charge": -1.77, "in_the_perfect_crystal": -2.03}]}, "−2": {"guest": -0.38, "atom_that_it_replaces": 1.91, "nearest_neighbours": [{"element": "Sb", "count": 3, "mean_charge": -1.48, "in_the_perfect_crystal": -1.87}, {"element": "As", "count": 1, "mean_charge": -1.79, "in_the_perfect_crystal": -2.03}]}}}, "second_code": {"method": "Our DFT code repeated the stable states in r²SCAN+rVV10 as single points on VASP's structures and spins, with its own PAW files and its own energies of the elements. It then searched each for a lower electronic state, with the spin free and the atoms held. The structures, the band edges, any change in a larger supercell and any hydrogen-like estimate are taken from the first calculation, so those aren't checked.", "levels_above_valence_band": {"(+1/0)": {"VASP_eV": 0.34, "dft_eV": 0.34, "difference_as_percent_of_the_gap": 0.0}, "(0/−1)": {"VASP_eV": 0.73, "dft_eV": 0.73, "difference_as_percent_of_the_gap": -0.2}, "(−1/−2)": {"VASP_eV": 1.4, "dft_eV": 1.39, "difference_as_percent_of_the_gap": -0.4}}, "formation_energy_from_the_elements_in_mid_gap": {"VASP_eV": 1.67, "dft_eV": 1.74, "difference_as_percent": 3.8}, "search_by_charge": {"+1": "It found no state more than 0.05 eV lower.", "0": "It found no state more than 0.05 eV lower.", "−1": "It found no state more than 0.05 eV lower.", "−2": "It found no state more than 0.05 eV lower."}}, "g0w0": {"method": "Our DFT code ran G₀W₀ from r²SCAN, without spin–orbit coupling, on the host's own cell, with a k-mesh of 4×4×4, and on the defect's closed shells, with the supercell's 48 sites and one k-point. A closed shell's quasiparticle gives the level with the atoms held, and our own code corrects that for the cell's size, taking its charge as a point. VASP's energy of the relaxation that follows is added where an electron leaves, and subtracted where one arrives. A level that takes several electrons at once is the mean of its steps. These levels weren't converged in the cell's size or checked against measurements, and a d or f level can depend strongly on the functional from which G₀W₀ starts.", "host's_gap_eV": 1.66, "levels": {"(+1/0)": {"r²SCAN+rVV10's_level_as_percent_of_HSE06's_gap": 24, "G₀W₀'s_level_above_its_valence_band_eV": 0.34, "as_percent_of_its_gap": 20, "steps": [{"from_charge": 1, "to_charge": 0, "G₀W₀'s_level_with_the_atoms_held_eV": 0.3, "r²SCAN+rVV10's_relaxation_energy_eV": 0.13, "change_in_a_larger_supercell_eV": 0.17}]}}}}, "HSE06": {"method": {"name": "HSE06 supercell at one k-point, with the atoms relaxed from where r²SCAN+rVV10 left them after a search in PBEsol, and corrected for its size, with r²SCAN+rVV10's changes of energy in a larger supercell of 96 atoms at four k-points", "program": "Our DFT code, after the semilocal runs in VASP 6.6.1, with our own scripts for the search, the relaxations and the size correction", "known_error": "As it's run here, against 33 measured levels of 4d and 5d metals on a site (21 in Si or Ge), this method was 0.12 eV off on average, or 10% of the gap (32% at worst), and mostly too high, where guessing mid-gap is 26% off. Any that it didn't find in the gap (6) count as at its edge. That passed our mark. The tests of the method as it's run here weren't blind: the calculation, and our rules for which values count, were refined after results on those cases had been seen, though nothing was fitted to them."}, "values": {"host_band_gap_eV": 1.42, "stable_charges": [1, 0, -1, -2], "transition_levels": [{"charges": "+1/0", "above_valence_band_eV": 0.21, "below_conduction_band_eV": 1.21}, {"charges": "0/-1", "above_valence_band_eV": 0.62, "below_conduction_band_eV": 0.8}, {"charges": "-1/-2", "above_valence_band_eV": 1.29, "below_conduction_band_eV": 0.14}], "capture_of_a_carrier": {"check_of_the_relaxation_energy": {"method": "r²SCAN+rVV10 in VASP, on its own structures, corrected for each cell's size", "in_the_first_supercell_at_one_k_point_eV": 0.17, "in_96_atoms_with_four_k_points_eV": 0.14}, "charge_before": 0, "captures": "electron", "zero_phonon_line_eV": 0.8, "relaxation_energy_eV": 0.17, "mean_phonon_energy_meV": 22, "huang_rhys_factor": 7.9, "classical_barrier_to_nonradiative_capture_eV": 0.57, "emission_peak_if_radiative_eV": 0.63, "emission_width_at_300_K_eV": 0.23}}}, "DD-RSH-CAM": {"method": {"name": "DD-RSH-CAM supercell at one k-point, with the atoms relaxed from where r²SCAN+rVV10 left them after a search in PBEsol, and corrected for its size, with r²SCAN+rVV10's changes of energy in a larger supercell of 96 atoms at four k-points", "program": "Our DFT code, after the semilocal runs in VASP 6.6.1, with our own scripts for the search, the relaxations and the size correction", "known_error": "As it's run here, against 31 measured levels of 4d and 5d metals on a site (21 in Si or Ge), this method was 0.17 eV off on average, or 13% of the gap (32% at worst), and mostly too high, where guessing mid-gap is 25% off. Any that it didn't find in the gap (6) count as at its edge. That passed our mark. It gave no value for 2 more. The tests of the method as it's run here weren't blind: the calculation, and our rules for which values count, were refined after results on those cases had been seen, though nothing was fitted to them."}, "values": {"host_band_gap_eV": 1.47, "stable_charges": [1, 0, -1, -2], "transition_levels": [{"charges": "+1/0", "above_valence_band_eV": 0.24, "below_conduction_band_eV": 1.23}, {"charges": "0/-1", "above_valence_band_eV": 0.63, "below_conduction_band_eV": 0.84}, {"charges": "-1/-2", "above_valence_band_eV": 1.3, "below_conduction_band_eV": 0.17}], "capture_of_a_carrier": {"check_of_the_relaxation_energy": {"method": "r²SCAN+rVV10 in VASP, on its own structures, corrected for each cell's size", "in_the_first_supercell_at_one_k_point_eV": 0.17, "in_96_atoms_with_four_k_points_eV": 0.14}, "charge_before": 0, "captures": "electron", "zero_phonon_line_eV": 0.84, "relaxation_energy_eV": 0.18, "mean_phonon_energy_meV": 22, "huang_rhys_factor": 8.0, "classical_barrier_to_nonradiative_capture_eV": 0.62, "emission_peak_if_radiative_eV": 0.66, "emission_width_at_300_K_eV": 0.23}}}}, "agreement": "The functionals r²SCAN+rVV10, HSE06 and DD-RSH-CAM agree that this defect can turn positive (a donor level) or negative (an acceptor level), and that it is stable at a charge of +1, 0, −1 and −2. A level counts here however deep it is, and needn't dope the crystal. Of the levels that can be compared, (−1/−2) differs most: r²SCAN+rVV10, HSE06 and DD-RSH-CAM put it 99%, 91% and 88% of the way up their gaps, and differ by 11% of the gap. These results aren't independent: the hybrids start from r²SCAN+rVV10's structures and spins, or from each other's, and try no other charge, and r²SCAN+rVV10 takes HSE06's band edges.", "formation_energy_from_the_elements_in_mid_gap": {"about": "The guest comes from its element at 0 K, and any atom that it replaces returns to its own, so no compound limits their chemical potentials. The Fermi level is in the middle of HSE06's gap, and each method has its own lowest charge there. The elements have r²SCAN's structures and magnetic orders in each method, but for weak moments and moves worth under 0.05 eV, and any change that r²SCAN found in a larger supercell is added in each. Unless it's noted otherwise, the r²SCAN and rev-vdW-DF2 values are VASP's, shifted by our DFT code's difference from it on single points in r²SCAN. The HSE06 value comes from the same code and supercells as its levels, with no dispersion forces. The rev-vdW-DF2 value comes from single points in VASP on r²SCAN's structures and spins, at each charge within 0.5 eV of the lowest in r²SCAN. HSE06's and rev-vdW-DF2's formation energies haven't been checked against measurements. The charge in mid-gap is 0 in r²SCAN+rVV10, −1 in HSE06, 0 in rev-vdW-DF2. HSE06's value rests on elemental Pd, and a hybrid is poorly suited to a metal with partly filled d bands.", "r²SCAN+rVV10": {"program": "VASP, shifted towards our DFT code", "charge": 0, "energy_eV": 1.74}, "HSE06": {"program": "our DFT code", "charge": -1, "energy_eV": 1.41, "by_charge_with_fermi_level_at_valence_band_top_eV": {"+1": 1.29, "0": 1.5, "−1": 2.12, "−2": 3.41}}, "rev-vdW-DF2": {"program": "VASP, shifted towards our DFT code", "charge": 0, "energy_eV": 1.54}, "agreement": {"on_the_sign": "they agree", "spread_eV": 0.33, "spread_as_percent_of_the_mean_size": 21}}, "explaining_quantities": {"about": "These are for the first supercell, and the charges that came out stable, except those whose energy is only an estimate. Each functional relaxes from the last one's structure, and stops once it's predicted to gain under 8 meV more (16 in r²SCAN, after its first step), so distances may be a few hundredths of an Å off its own minimum, or still the last one's. One k-point can split bonds that should be equal, by as much as 6% for a soft centre in a narrow gap, and so a splitting of that size doesn't show a real distortion. A guest's move off its site may be false too. Orbitals are Kohn–Sham ones at the supercell's one k-point, which misses the band edges, and count from that functional's own valence-band top with no correction for the cell's charge, so they aren't transition levels. The nearest atoms needn't all be bonded.", "host_band_edges_on_r²SCAN+rVV10's_structure_with_the_mean_potentials_aligned": {"r²SCAN+rVV10": {"valence_band_top_eV": 0.0, "conduction_band_bottom_eV": 1.13}, "HSE06": {"valence_band_top_eV": -0.26, "conduction_band_bottom_eV": 1.17}}, "host_static_permittivity_in_r²SCAN_principal_values": [11.3, 11.3, 11.3], "r²SCAN+rVV10": {"moments_and_shares": "within VASP's atomic spheres", "nearest_atoms_of_the_replaced_atom_Å": {"As": [2.51], "Sb": [2.65, 2.65, 2.65]}, "by_charge": {"+1": {"nearest_atoms_Å": {"As": [2.46], "Sb": [2.6, 2.6, 2.65]}, "guest_off_its_site_Å": 0.25, "largest_move_of_a_host_atom_Å": 0.22, "the_cell's_moment_μB": 0, "highest_filled_orbital": {"eV": -0.26, "percent_on_the_guest": 22}, "lowest_empty_orbital": {"eV": 0.1, "percent_on_the_guest": 38}}, "0": {"nearest_atoms_Å": {"As": [2.46], "Sb": [2.57, 2.65, 2.66]}, "guest_off_its_site_Å": 0.27, "largest_move_of_a_host_atom_Å": 0.22, "the_cell's_moment_μB": 1, "moment_on_the_guest_μB": 0.25, "highest_filled_orbital": {"eV": -0.03, "percent_on_the_guest": 36}, "lowest_empty_orbital": {"eV": 0.39, "percent_on_the_guest": 43}}, "-1": {"is_settled": false, "nearest_atoms_Å": {"As": [2.48], "Sb": [2.61, 2.63, 2.63]}, "guest_off_its_site_Å": 0.16, "largest_move_of_a_host_atom_Å": 0.14, "the_cell's_moment_μB": 2, "moment_on_the_guest_μB": 0.54, "highest_filled_orbital": {"eV": 0.26, "percent_on_the_guest": 39}, "lowest_empty_orbital": {"eV": 0.7, "percent_on_the_guest": 49}}, "-2": {"nearest_atoms_Å": {"As": [2.46], "Sb": [2.59, 2.62, 2.63]}, "guest_off_its_site_Å": 0.14, "largest_move_of_a_host_atom_Å": 0.14, "the_cell's_moment_μB": 1, "moment_on_the_guest_μB": 0.3, "highest_filled_orbital": {"eV": 0.7, "percent_on_the_guest": 52}, "lowest_empty_orbital": {"eV": 1.03, "percent_on_the_guest": 52}}}}, "HSE06": {"moments_and_shares": "Hirshfeld's and Voronoi's, in our DFT code", "nearest_atoms_of_the_replaced_atom_Å": {"As": [2.51], "Sb": [2.65, 2.65, 2.65]}, "by_charge": {"+1": {"nearest_atoms_Å": {"As": [2.46], "Sb": [2.6, 2.6, 2.65]}, "guest_off_its_site_Å": 0.26, "largest_move_of_a_host_atom_Å": 0.23, "the_cell's_moment_μB": 0, "highest_filled_orbital": {"eV": -0.33, "percent_on_the_guest": 9}, "lowest_empty_orbital": {"eV": 0.43, "percent_on_the_guest": 22}}, "0": {"no_atom_moved_in_this_functional": true, "nearest_atoms_Å": {"As": [2.47], "Sb": [2.56, 2.65, 2.66]}, "guest_off_its_site_Å": 0.27, "largest_move_of_a_host_atom_Å": 0.22, "the_cell's_moment_μB": 1, "moment_on_the_guest_μB": 0.27, "highest_filled_orbital": {"eV": -0.08, "percent_on_the_guest": 18}, "lowest_empty_orbital": {"eV": 0.71, "percent_on_the_guest": 25}}, "-1": {"no_atom_moved_in_this_functional": true, "nearest_atoms_Å": {"As": [2.49], "Sb": [2.61, 2.62, 2.63]}, "guest_off_its_site_Å": 0.16, "largest_move_of_a_host_atom_Å": 0.14, "the_cell's_moment_μB": 2, "moment_on_the_guest_μB": 0.62, "highest_filled_orbital": {"eV": 0.19, "percent_on_the_guest": 20}, "lowest_empty_orbital": {"eV": 1.07, "percent_on_the_guest": 29}}, "-2": {"no_atom_moved_in_this_functional": true, "nearest_atoms_Å": {"As": [2.47], "Sb": [2.59, 2.62, 2.62]}, "guest_off_its_site_Å": 0.14, "largest_move_of_a_host_atom_Å": 0.14, "the_cell's_moment_μB": 1, "moment_on_the_guest_μB": 0.37, "highest_filled_orbital": {"eV": 0.6, "percent_on_the_guest": 27}, "lowest_empty_orbital": {"eV": 1.45, "percent_on_the_guest": 33}}}}, "DD-RSH-CAM": {"moments_and_shares": "Hirshfeld's and Voronoi's, in our DFT code", "nearest_atoms_of_the_replaced_atom_Å": {"As": [2.51], "Sb": [2.65, 2.65, 2.65]}, "by_charge": {"+1": {"nearest_atoms_Å": {"As": [2.46], "Sb": [2.59, 2.6, 2.65]}, "guest_off_its_site_Å": 0.26, "largest_move_of_a_host_atom_Å": 0.23, "the_cell's_moment_μB": 0, "highest_filled_orbital": {"eV": -0.34, "percent_on_the_guest": 8}, "lowest_empty_orbital": {"eV": 0.54, "percent_on_the_guest": 21}}, "0": {"nearest_atoms_Å": {"As": [2.47], "Sb": [2.55, 2.65, 2.66]}, "guest_off_its_site_Å": 0.28, "largest_move_of_a_host_atom_Å": 0.24, "the_cell's_moment_μB": 1, "moment_on_the_guest_μB": 0.29, "highest_filled_orbital": {"eV": -0.13, "percent_on_the_guest": 15}, "lowest_empty_orbital": {"eV": 0.82, "percent_on_the_guest": 24}}, "-1": {"no_atom_moved_in_this_functional": true, "nearest_atoms_Å": {"As": [2.49], "Sb": [2.61, 2.62, 2.63]}, "guest_off_its_site_Å": 0.16, "largest_move_of_a_host_atom_Å": 0.14, "the_cell's_moment_μB": 2, "moment_on_the_guest_μB": 0.65, "highest_filled_orbital": {"eV": 0.13, "percent_on_the_guest": 17}, "lowest_empty_orbital": {"eV": 1.2, "percent_on_the_guest": 30}}, "-2": {"nearest_atoms_Å": {"As": [2.48], "Sb": [2.59, 2.62, 2.63]}, "guest_off_its_site_Å": 0.14, "largest_move_of_a_host_atom_Å": 0.15, "the_cell's_moment_μB": 1, "moment_on_the_guest_μB": 0.41, "highest_filled_orbital": {"eV": 0.52, "percent_on_the_guest": 23}, "lowest_empty_orbital": {"eV": 1.63, "percent_on_the_guest": 34}}}}}, "structure": {"host": {"relaxed_in": "r²SCAN+rVV10", "relaxed_by": "our DFT code", "cell": {"a": 6.035}, "sites": [["Al", "4e", 0.2401, 0.2401, 0.2401], ["Sb", "3c", 0, 0.5, 0.5], ["As", "1a", 0, 0, 0]], "starting_structure": "an ordered model of a disordered alloy, made by putting other elements into a structure from the Materials Project or the Crystallography Open Database and relaxing it with the learned potential PET-OMat"}, "defect_in_r²SCAN+rVV10": {"supercell_vectors_Å": [[-6.035, -6.035, 6.035], [-6.035, 6.035, 6.035], [-6.035, 0.0, -12.07]], "the_16_nearest_atoms_from_the_guest_by_charge_Å": {"+1": [["As", -1.66, -1.33, -1.23], ["Sb", 1.62, -1.13, 1.69], ["Sb", 1.67, 1.67, -1.09], ["Sb", -1.36, 1.58, 1.64], ["Al", -0.06, -2.71, -2.64], ["Al", -2.99, 0.14, -2.71], ["Al", -0.05, 3.19, -2.57], ["Al", -3.0, -2.83, 0.22], ["Al", 3.16, -2.71, 0.11], ["Al", 3.2, 0.1, -2.68], ["Al", -0.02, -2.65, 3.25], ["Al", -2.88, 3.24, 0.17], ["Al", -2.91, 0.11, 3.29], ["Al", 0.09, 3.21, 3.26], ["Al", 3.25, 3.33, 0.23], ["Al", 3.24, 0.19, 3.36]], "0": [["As", -1.56, -1.13, -1.54], ["Sb", 1.67, -0.99, 1.68], ["Sb", 1.58, 1.68, -1.32], ["Sb", -1.33, 1.68, 1.58], ["Al", -0.03, -2.58, -2.87], ["Al", -2.89, -2.58, 0.0], ["Al", -0.01, -2.52, 3.13], ["Al", 3.13, -2.53, 0.01], ["Al", -2.97, 0.27, -2.96], ["Al", 3.2, 0.26, -2.88], ["Al", 0.01, 3.31, -2.78], ["Al", -2.92, 0.27, 3.18], ["Al", -2.81, 3.31, 0.03], ["Al", 3.14, 3.35, 0.04], ["Al", 0.05, 3.35, 3.15], ["Sb", 1.56, -4.14, -1.41]], "-1, not settled": [["As", -1.49, -1.37, -1.44], ["Sb", 1.62, -1.21, 1.65], ["Sb", 1.59, 1.67, -1.25], ["Sb", -1.28, 1.66, 1.6], ["Al", 0.0, -2.77, -2.82], ["Al", -2.86, -2.78, 0.04], ["Al", -2.87, 0.09, -2.84], ["Al", 3.16, -2.72, 0.09], ["Al", 0.05, -2.71, 3.18], ["Al", 3.17, 0.16, -2.77], ["Al", -2.82, 0.16, 3.17], ["Al", 0.07, 3.24, -2.76], ["Al", -2.8, 3.24, 0.1], ["Al", 3.22, 0.12, 3.25], ["Al", 3.2, 3.28, 0.07], ["Al", 0.05, 3.27, 3.22]], "-2": [["As", -1.44, -1.35, -1.47], ["Sb", 1.63, -1.2, 1.62], ["Sb", 1.63, 1.58, -1.31], ["Sb", -1.3, 1.6, 1.63], ["Al", -2.82, -2.75, 0.0], ["Al", 0.02, -2.76, -2.85], ["Al", -2.84, 0.07, -2.87], ["Al", 0.07, -2.7, 3.14], ["Al", 3.16, -2.71, 0.08], ["Al", -2.77, 3.19, 0.12], ["Al", 0.14, 3.2, -2.79], ["Al", -2.85, 0.19, 3.19], ["Al", 3.22, 0.18, -2.84], ["Al", 3.19, 3.23, 0.0], ["Al", 0.01, 3.24, 3.19], ["Al", 3.23, 0.1, 3.23]]}}}, "notes": {"on all the methods": ["Charges from +3 to −3 were calculated, in a supercell of 48 atoms whose images lie 10.5 Å apart. There, at one mean-value k-point, away from Γ, VASP relaxed 52 defect structures with PBEsol, and then, with r²SCAN+rVV10, the best at each charge that the defect held. A relaxation stops, often at its first step in the second functional, once it is predicted to gain under 4 meV more in the first or 8 meV in the second (16 after its first step), and that gain is counted. One that runs out of steps may have up to 50 meV left. The size correction (after Kumagai and Oba) uses a static permittivity of 11.3. Of the structures in PBEsol, 20 began from random distortions, at charges of +1, 0, −1, −2 and −3. Where PBEsol left other forms near the best there, the lowest few were relaxed in r²SCAN+rVV10 too. That stage found no clearly lower state that is counted.", "Only the nearest neighbours are listed, so longer bonds may be left out.", "Every value leaves out spin–orbit coupling, which in r²SCAN+rVV10 narrows the host's gap by 0.18 eV (16%).", "The host was relaxed with its symmetry kept. On a coarser k-mesh that both codes took, VASP's gap with the supercell's PAW files differs from our DFT code's in HSE06 by +0.018 eV (+1.3%), and in DD-RSH-CAM by +0.088 eV (+6.0%). The conduction-band bottom is set by our DFT code's gap, so depths below it from VASP's cells would change by as much against VASP's own.", "DD-RSH-CAM's share of exact exchange comes from the electronic permittivity in r²SCAN, and wasn't made self-consistent. Fitted to the screening in the random-phase approximation on r²SCAN's bands, its inverse range is 1.16 Å⁻¹.", "The search can still miss a lower structure. In 91 settled defects of a random sample, twelve further random starting structures at each charge that they held lowered the least energy at some Fermi level by over 0.1 eV in 11, in r²SCAN's first supercell. The median of those falls was 0.4 eV (17% of the gap), and the largest 1.9 eV. Counting unstable charges too, 27 of 424 states fell by over 0.1 eV. This record's values include no such further random structures.", "To scale any error here, 0.1 eV is 7% of this crystal's gap in HSE06. The tests and other runs of ours that the methods' notes cite mostly used earlier builds of the programs."], "on r²SCAN+rVV10": ["Aligned by the mean electrostatic potential, HSE06's valence-band top lies 0.26 eV below r²SCAN+rVV10's, and its conduction-band bottom 0.04 eV above r²SCAN+rVV10's, whose gap is 1.13 eV with the supercell's settings. Unless it is said below, a deep level stays put while those edges move, so its depth changes by that edge's shift.", "With r²SCAN+rVV10, VASP also relaxed the states that are stable or nearly so in a larger supercell, of 96 atoms whose images lie 14.8 Å apart, and corrected them likewise. That changed their energies by −0.33 eV at +1, −0.16 eV at 0, −0.11 eV at −1 and −0.03 eV at −2. In that cell they and the perfect crystal were last relaxed with four k-points in place of one, which by itself changed their energies by up to 0.14 eV. The results include those changes, while the structures and the relaxation that follows a capture are the first cell's. Any other charge takes the change of the nearest one that was repeated. Counting from the valence-band top, the first cell alone gave (+1/0) at 0.17 eV; (0/−1) at 0.69 eV; (−1/−2) at 1.32 eV. A still larger cell might move (+1/0) and the formation energy by up to as much again, either way.", "At a charge of −1, with two unpaired electrons and 48% of the atoms' spin on one Pd, it has 1 As at 2.48 Å and 3 Sb at 2.62 Å, where Al had 1 As at 2.51 Å and 3 Sb at 2.65 Å. At a charge of −2, with one unpaired electron and 52% of the atoms' spin on one Pd, it has 1 As at 2.46 Å and 3 Sb at 2.59 to 2.63 Å, where Al had 1 As at 2.51 Å and 3 Sb at 2.65 Å. At a charge of 0, with one unpaired electron and 61% of the atoms' spin on one Pd and one Sb, it has 1 As at 2.46 Å and 3 Sb at 2.57 to 2.66 Å, where Al had 1 As at 2.51 Å and 3 Sb at 2.65 Å, and lies 0.3 Å off the site. At a charge of +1, it has 1 As at 2.46 Å and 3 Sb at 2.60 to 2.65 Å, where Al had 1 As at 2.51 Å and 3 Sb at 2.65 Å.", "These energies put the crystal 26 meV per atom above its competing phases of other formulas, which is within the functional's error, so it is taken as level with them, which narrows the chemical potentials' range or fixes them.", "At a charge of −1 the defect can capture a hole from the valence-band top, which frees 0.74 eV. The atoms then move, by 4.0 amu^½ Å in mass-weighted distance, and give 0.13 eV to phonons. Of that relaxation, 0.02 eV is the correction for the cell's size, mostly for the ions' polarisation beyond it. The motion and its forces are only those within the cell. By the forces that set off that motion, the phonons' mean energy is 23 meV. Any error in HSE06's gap passes into these energies. This isn't the light of a transition within Pd's own d or f shells, which wasn't calculated. In our tests of an earlier version of this method in GaN, emission peaks were 0.15 to 0.9 eV too low, or 4 to 26% of its gap. In r²SCAN+rVV10 a larger supercell with four k-points makes the relaxation energy 46% lower. If the defect's level is nearly degenerate, those four can hide a real Jahn–Teller distortion, and that cell's value may itself be too low. Neither cell's value is known to be right. This capture's own is the first cell's, so it and the distance, Huang–Rhys factor, barrier and emission that go with it can't be trusted. The zero-phonon line doesn't depend on it.", "Where Pd has a partly filled d or f shell, its levels are less sure, since r²SCAN misplaces such a shell. The spin isn't settled, since in the first supercell, with no unpaired electrons the charge of −1 lies only about 0.07 eV higher than with two. That near the conduction-band bottom, and at so high a charge, (−1/−2) may not lie in the gap at all, given the error of the correction for the cell's size.", "With the Fermi level at the valence-band top, the formation energy is 3.54 eV at a charge of +3. By these runs that charge is never stable, and in a larger cell the defect may not keep it.", "At a charge of +2 and −3, where it isn't stable, the last carriers may be the band's own, which only so small a cell holds near the defect. The level (−1/−2) lies inside r²SCAN's own conduction band, and would leave the gap if it moved with that edge to HSE06's.", "The chemical potentials rest on energies at 0 K in r²SCAN+rVV10, by our DFT code, of the elements, the host and any competing phases, each relaxed within its symmetry and searched for lower magnetic states in small cells. Those phases were picked from lists of known and predicted crystals by earlier calculations and learned potentials' estimates, so one may have been missed. Unmeasured cells that seem to be only the host with a little of the guest weren't counted."], "on HSE06": ["Our DFT code then relaxed the perfect cell and nine of the defect's structures in HSE06, on the same lattice but without dispersion forces. The perfect cell's atoms moved by up to 0.01 Å, which gained 0.00 eV, and the defect's structures were given the same moves beforehand. The valence-band top and the gap of 1.42 eV are HSE06's by our DFT code for the crystal's own cell, whose atoms were relaxed likewise, but on a k-mesh and with its symmetry kept. That hardly changed the gap.", "At each structure's end our DFT code searched for a lower electronic state, with the net spin free. The atoms were held in that search, so it can miss a state that is lower only once they have moved. For the states that count it found none more than 0.03 eV lower.", "With r²SCAN+rVV10, VASP also relaxed the states that are stable or nearly so in a larger supercell, of 96 atoms whose images lie 14.8 Å apart, and corrected them likewise. That changed their energies by −0.33 eV at +1, −0.16 eV at 0, −0.11 eV at −1 and −0.03 eV at −2. In that cell they and the perfect crystal were last relaxed with four k-points in place of one, which by itself changed their energies by up to 0.14 eV. HSE06 wasn't run in that cell, and its energies at those charges are given the same changes. A still larger cell might move a level by up to as much again, either way. Any other charge takes the change of the nearest one that was repeated.", "As the Fermi level rises through the gap, the defect's charge goes from +1 to 0, then −1, then −2. (+1/0) lies 0.21 eV above the valence-band top and 1.21 eV below the conduction-band bottom. (0/−1) lies 0.62 eV above the valence-band top and 0.80 eV below the conduction-band bottom. (−1/−2) lies 1.29 eV above the valence-band top and 0.14 eV below the conduction-band bottom.", "Counting from the valence-band top, the study from r²SCAN+rVV10's energies, in the same gap, has (+1/0) at 0.34 eV; (0/−1) at 0.74 eV; (−1/−2) at 1.40 eV.", "At a charge of −1, with two unpaired electrons and 31% of the atoms' spin on one Pd, it has 1 As at 2.49 Å and 3 Sb at 2.62 Å, where Al had 1 As at 2.52 Å and 3 Sb at 2.65 Å. At a charge of 0, with one unpaired electron and 64% of the atoms' spin on one Pd and two Sb, it has 1 As at 2.47 Å and 3 Sb at 2.56 to 2.66 Å, where Al had 1 As at 2.52 Å and 3 Sb at 2.65 Å, and lies 0.3 Å off the site. At a charge of −2, with one unpaired electron and 54% of the atoms' spin on one Pd and one Sb, it has 1 As at 2.47 Å and 3 Sb at 2.59 to 2.62 Å, where Al had 1 As at 2.52 Å and 3 Sb at 2.65 Å. At a charge of +1, it has 1 As at 2.46 Å and 3 Sb at 2.60 to 2.65 Å, where Al had 1 As at 2.52 Å and 3 Sb at 2.65 Å, and lies 0.3 Å off the site.", "The defect's own relaxation in HSE06 gained 0.02 eV at +3, 0.01 eV at +2, 0.00 eV at +1, 0.00 eV at 0, 0.00 eV at −1, 0.00 eV at −2 and 0.00 eV at −3.", "At a charge of 0 the defect can capture an electron from the conduction-band bottom, which frees 0.80 eV. The atoms then move, by 4.0 amu^½ Å in mass-weighted distance, and give 0.17 eV to phonons, so the emission peaks at 0.63 eV. Of that relaxation, 0.03 eV is the correction for the cell's size, mostly for the ions' polarisation beyond it. The motion and its forces are only those within the cell. By the forces that set off that motion, the phonons' mean energy is 22 meV, and so the Huang–Rhys factor is 7.9. That makes the band 0.15 eV wide at half its height in the cold, and 0.23 eV at 300 K. The two states' parabolas cross 0.57 eV up, which is the classical barrier to capture without light. Any error in HSE06's gap passes into these energies. Stiff modes rule the phonons' mean energy, so the Huang–Rhys factor is a lower bound. This isn't the light of a transition within Pd's own d or f shells, which wasn't calculated. This hybrid's light, as it's calculated here, wasn't checked against measurement.", "Where Pd has a partly filled d or f shell, its levels are less sure, since its starting structures and spins come from semilocal functionals, and a hybrid too can misplace such a shell. That near the conduction-band bottom, and at so high a charge, (−1/−2) may not lie in the gap at all, given the error of the correction for the cell's size."], "on DD-RSH-CAM": ["Our DFT code then relaxed the perfect cell and nine of the defect's structures in DD-RSH-CAM, on the same lattice but without dispersion forces. The perfect cell's atoms hardly moved. The valence-band top and the gap of 1.47 eV are DD-RSH-CAM's by our DFT code for the crystal's own cell, whose atoms were relaxed likewise, but on a k-mesh and with its symmetry kept. That hardly changed the gap. DD-RSH-CAM's share of exact exchange falls from 100% at short range to 10% at long range, which is the inverse of the crystal's electronic permittivity, and is half way between at 0.4 Å.", "At each structure's end our DFT code searched for a lower electronic state, with the net spin free. The atoms were held in that search, so it can miss a state that is lower only once they have moved. For the states that count it found none more than 0.03 eV lower.", "With r²SCAN+rVV10, VASP also relaxed the states that are stable or nearly so in a larger supercell, of 96 atoms whose images lie 14.8 Å apart, and corrected them likewise. That changed their energies by −0.33 eV at +1, −0.16 eV at 0, −0.11 eV at −1 and −0.03 eV at −2. In that cell they and the perfect crystal were last relaxed with four k-points in place of one, which by itself changed their energies by up to 0.14 eV. DD-RSH-CAM wasn't run in that cell, and its energies at those charges are given the same changes. A still larger cell might move a level by up to as much again, either way. Any other charge takes the change of the nearest one that was repeated.", "As the Fermi level rises through the gap, the defect's charge goes from +1 to 0, then −1, then −2. (+1/0) lies 0.24 eV above the valence-band top and 1.23 eV below the conduction-band bottom. (0/−1) lies 0.63 eV above the valence-band top and 0.84 eV below the conduction-band bottom. (−1/−2) lies 1.30 eV above the valence-band top and 0.17 eV below the conduction-band bottom.", "Counting from the valence-band top, the study from r²SCAN+rVV10's energies, in HSE06's gap of 1.4 eV, has (+1/0) at 0.34 eV; (0/−1) at 0.74 eV; (−1/−2) at 1.40 eV. That puts (+1/0) 1.08 eV, (0/−1) 0.69 eV and (−1/−2) 0.03 eV below HSE06's conduction-band bottom.", "At a charge of −1, with two unpaired electrons and 33% of the atoms' spin on one Pd, it has 1 As at 2.49 Å and 3 Sb at 2.62 Å, where Al had 1 As at 2.51 Å and 3 Sb at 2.65 Å. At a charge of 0, with one unpaired electron and 65% of the atoms' spin on one Pd and two Sb, it has 1 As at 2.47 Å and 3 Sb at 2.55 to 2.66 Å, where Al had 1 As at 2.51 Å and 3 Sb at 2.65 Å, and lies 0.3 Å off the site. At a charge of −2, with one unpaired electron and 41% of the atoms' spin on one Pd, it has 1 As at 2.48 Å and 3 Sb at 2.59 to 2.63 Å, where Al had 1 As at 2.51 Å and 3 Sb at 2.65 Å. At a charge of +1, it has 1 As at 2.46 Å and 3 Sb at 2.59 to 2.65 Å, where Al had 1 As at 2.51 Å and 3 Sb at 2.65 Å, and lies 0.3 Å off the site.", "The defect's own relaxation in DD-RSH-CAM gained 0.01 eV at +3, 0.01 eV at +2, 0.01 eV at +1, 0.00 eV at 0, 0.00 eV at −1, 0.01 eV at −2 and 0.00 eV at −3.", "At a charge of 0 the defect can capture an electron from the conduction-band bottom, which frees 0.84 eV. The atoms then move, by 4.2 amu^½ Å in mass-weighted distance, and give 0.18 eV to phonons, so the emission peaks at 0.66 eV. Of that relaxation, 0.03 eV is the correction for the cell's size, mostly for the ions' polarisation beyond it. The motion and its forces are only those within the cell. By the forces that set off that motion, the phonons' mean energy is 22 meV, and so the Huang–Rhys factor is 8.0. That makes the band 0.15 eV wide at half its height in the cold, and 0.23 eV at 300 K. The two states' parabolas cross 0.62 eV up, which is the classical barrier to capture without light. Any error in DD-RSH-CAM's gap passes into these energies. Stiff modes rule the phonons' mean energy, so the Huang–Rhys factor is a lower bound. This isn't the light of a transition within Pd's own d or f shells, which wasn't calculated. This hybrid's light, as it's calculated here, wasn't checked against measurement.", "Where Pd has a partly filled d or f shell, its levels are less sure, since its starting structures and spins come from semilocal functionals, and a hybrid too can misplace such a shell. That near the conduction-band bottom, and at so high a charge, (−1/−2) may not lie in the gap at all, given the error of the correction for the cell's size."]}, "run_times": ["HSE06 single point, with a search for lower states, in our DFT code, 2 runs (48 atoms): 250 to 278 s each on 8 vCPUs (Intel Xeon).", "HSE06 relaxation, with a search for lower states, in our DFT code, 10 runs (48 atoms): 195 to 570 s each on 8 vCPUs (AMD EPYC, Intel Xeon).", "HSE06 band edges of the host in our DFT code, 2 runs (8 atoms): 8 to 31 s each on 16 vCPUs (AMD EPYC, Intel Xeon).", "HSE06 relaxation of the host's own cell in our DFT code (8 atoms): 12 s on 8 vCPUs (Intel Xeon).", "DD-RSH-CAM single point, with a search for lower states, in our DFT code, 2 runs (48 atoms): 307 to 455 s each on 8 vCPUs (Intel Xeon).", "DD-RSH-CAM relaxation, with a search for lower states, in our DFT code, 10 runs (48 atoms): 156 to 1,384 s each on 8 vCPUs (AMD EPYC, Intel Xeon).", "DD-RSH-CAM band edges of the host in our DFT code, 2 runs (8 atoms): 14 to 15 s each on 16 vCPUs (AMD EPYC).", "DD-RSH-CAM relaxation of the host's own cell in our DFT code (8 atoms): 22 s on 8 vCPUs (Intel Xeon).", "HSE06 single point of a reference in our DFT code, 2 runs (1 atoms): 7 to 12 s each on 8 vCPUs (AMD EPYC).", "r²SCAN+rVV10 single point, with a search for lower states, in our DFT code, 5 runs (48 atoms): 90 to 130 s each on 8 vCPUs (Intel Xeon).", "r²SCAN+rVV10 single point of a reference in our DFT code, 2 runs (1 atoms): 4 s each on 8 vCPUs (AMD EPYC, Intel Xeon).", "G₀W₀ of the host in our DFT code (8 atoms): 25 s on 16 vCPUs (Intel Xeon).", "G₀W₀ of a doped supercell in our DFT code (48 atoms): 64 s on 16 vCPUs (Intel Xeon)."]}